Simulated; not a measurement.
{"formula": "La2Rh4PtB4", "space_group": "Fmmm", "property": "plasma frequency and Fermi velocity", "method": {"name": "r²SCAN", "program": "The DFT code and BoltzTraP2 26.3.1", "known_error": "In our tests on 28 metals, its plasma frequencies missed the measured ones by 13% in the median and were mostly too high, most of all in the magnets Fe and FeSn, at 1.7 and 2.6 times the measured."}, "notes": ["BoltzTraP2 interpolated the bands from 636 irreducible k-points. The sums over the Fermi surface are at 300 K, without spin–orbit coupling. The plasma frequency is Drude's, unscreened. All electrons are taken to have one mean free path λ, which isn't calculated. Correlations that make electrons heavier are left out."], "structure": {"cell": {"a": 5.545, "b": 10.182, "c": 11.281}, "sites": [["La", "8i", 0, 0, 0.3546], ["Rh", "8e", 0.25, 0.25, 0], ["Rh", "8f", 0.25, 0.25, 0.25], ["Pt", "4a", 0, 0, 0], ["B", "16m", 0, 0.1642, 0.13]], "relaxed_in": "r²SCAN", "starting_structure": "a calculated one from the Open Quantum Materials Database"}, "values": {"plasma_frequency_eV": 2.82, "rms_fermi_velocity_1e5_m_per_s": 3.22, "resistivity_times_mean_free_path_1e-16_ohm_m2": 21.4, "lowest_plasma_frequency_eV": 2.36, "highest_plasma_frequency_eV": 3.5, "resistivity_times_mean_free_path_along_best_axis_1e-16_ohm_m2": 15.9, "resistivity_times_mean_free_path_along_worst_axis_1e-16_ohm_m2": 27.5}, "ground_state": {"method": "r²SCAN", "program": "dft", "energy_above_hull_meV_per_atom": 47, "magnetic_order": "none"}, "notes_on_the_results": {"notes": ["The plasma frequency is 3.50 eV along b, 2.47 along a and 2.36 along c, with a root mean square of 2.82. On their own k-mesh, these sums have 0.43 states per eV and atom at the Fermi level.", "The resistivity times λ is 15.9 × 10⁻¹⁶ Ω m² along b, 24.5 along a and 27.5 along c, with a harmonic mean of 21.4."]}, "run_times": {"this_property": ["r²SCAN single point with band energies, 5 runs (11 atoms, 7×7×7 k-mesh): from 9 s (bands at 99 k-points) to 18 s (bands at 636 k-points) on 16 vCPUs (AMD EPYC), summing to 72 s.", "BoltzTraP2, band interpolation and Boltzmann transport, 3 runs (11 atoms, 7 bands): from 3 s (99 irreducible k-points) to 5 s (636 irreducible k-points) on 4 vCPUs (AMD EPYC), summing to 12 s.", "Together these used 20 vCPU-minutes."]}}